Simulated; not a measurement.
{"formula": "C16H17ClN2O3", "space_group": "P-1", "property": "effective masses", "method": {"name": "r²SCAN+rVV10 without spin–orbit coupling or phonons, as the bare bands' conductivity masses, averaged over each edge's carriers at 300 K", "program": "The DFT code and BoltzTraP2 26.3.1"}, "notes": ["A carrier's mass is the harmonic mean over directions.", "The distance to the next band is the least at one k-point, among the states within 0.1 eV of the edge.", "A density-of-states mass gives the effective density of states at 300 K, and can lie under the conductivity mass where a band isn't parabolic.", "Values are capped at 50 mₑ. A heavier mass is only rough, and the interpolation's noise can make it far too light.", "Coordinates of k are in the reciprocal axes of the conventional cell.", "The remaining notes are on the crystal's structure and ground state.", "In a crystal of molecules, the gap in r²SCAN+rVV10 was typically 35 to 45% narrower than by G₀W₀ in our tests."], "structure": {"cell": {"a": 7.117, "b": 8.1, "c": 12.804, "alpha": 87.96, "beta": 80.44, "gamma": 76.37}, "sites": [["C", "2i", 0.0243, 0.2381, 0.4732], ["C", "2i", 0.0302, 0.6164, 0.3574], ["C", "2i", 0.0485, 0.4575, 0.7251], ["C", "2i", 0.0724, 0.0821, 0.3083], ["C", "2i", 0.0962, 0.3056, 0.5541], ["C", "2i", 0.179, 0.7516, 0.5133], ["C", "2i", 0.2317, 0.6032, 0.3463], ["C", "2i", 0.2729, 0.1632, 0.0216], ["C", "2i", 0.3032, 0.6716, 0.4253], ["C", "2i", 0.314, 0.1576, 0.9117], ["C", "2i", 0.3219, 0.6544, 0.9139], ["C", "2i", 0.3571, 0.1391, 0.3794], ["C", "2i", 0.3931, 0.2267, 0.0761], ["C", "2i", 0.406, 0.7275, 0.0883], ["C", "2i", 0.4452, 0.7193, 0.9778], ["C", "2i", 0.4726, 0.2127, 0.8559], ["H", "2i", 0.0107, 0.978, 0.345], ["H", "2i", 0.0412, 0.8297, 0.7275], ["H", "2i", 0.0791, 0.5665, 0.9177], ["H", "2i", 0.1325, 0.5999, 0.0436], ["H", "2i", 0.1483, 0.1193, 0.0628], ["H", "2i", 0.1918, 0.0287, 0.2453], ["H", "2i", 0.2504, 0.3011, 0.5476], ["H", "2i", 0.2405, 0.8019, 0.5735], ["H", "2i", 0.272, 0.5415, 0.7511], ["H", "2i", 0.2825, 0.6856, 0.133], ["H", "2i", 0.3295, 0.5359, 0.2793], ["H", "2i", 0.3619, 0.2373, 0.1615], ["H", "2i", 0.401, 0.2582, 0.387], ["H", "2i", 0.4081, 0.052, 0.442], ["H", "2i", 0.4316, 0.0834, 0.3032], ["H", "2i", 0.4597, 0.6597, 0.4187], ["H", "2i", 0.5001, 0.2096, 0.7702], ["O", "2i", 0.047, 0.5007, 0.1862], ["O", "2i", 0.2283, 0.4761, 0.6961], ["O", "2i", 0.366, 0.6472, 0.8152], ["N", "2i", 0.1473, 0.1689, 0.3834], ["N", "2i", 0.1641, 0.6062, 0.9638], ["Cl", "2i", 0.1651, 0.078, 0.8423]], "relaxed_in": "r²SCAN+rVV10", "starting_structure": "a measured one from the Crystallography Open Database"}, "values": {"electron_mass_mₑ": 4.2, "electron_masses_by_direction_mₑ": {"along a": 1.8, "at 2° from the normal to the ac plane": 8.2, "at 3° from the normal to the ab plane": "over 50"}, "electron_density_of_states_mass_mₑ": 4.3, "effective_density_of_conduction_states_at_300_K_per_cm3": 2.2e+20, "conduction_bottom_at": "zone-boundary point k = (0.5, 0.5, 0)", "distance_to_the_next_conduction_band_eV": 0.0, "hole_mass_mₑ": 20, "hole_masses_by_direction_mₑ": {"at 9° from a": 12, "at 9° from the normal to the ac plane": 15, "normal to the ab plane": "over 50"}, "hole_density_of_states_mass_mₑ": 11, "effective_density_of_valence_states_at_300_K_per_cm3": 9.4e+20, "valence_top_at": "zone-boundary point k = (0, 0, 0.5)", "distance_to_the_next_valence_band_eV": 0.01}, "ground_state": {"method": "r²SCAN+rVV10", "program": "dft", "energy_above_hull_meV_per_atom": 191, "magnetic_order": "none"}, "notes_on_the_results": {"notes": ["Electrons, whose edge lies at the zone-boundary point k = (0.5, 0.5, 0): 1.75 mₑ along a, 8.17 at 2° from the normal to the ac plane and 62 at 3° from the normal to the ab plane, with a harmonic mean of 4.22. Their density-of-states mass, with all bands and valleys, is 4.27 mₑ. At the edge's own wavevector, the next band lies 0.05 eV higher. Among the states within 0.1 eV of the edge, that vertical distance falls to zero.", "Holes, whose edge lies at the zone-boundary point k = (0, 0, 0.5): 12.3 mₑ at 9° from a, 14.8 at 9° from the normal to the ac plane and 1100 normal to the ab plane, with a harmonic mean of 20.0. Their density-of-states mass, with all bands and valleys, is 11.2 mₑ. At the edge's own wavevector, the next band lies 0.28 eV lower. Among the states within 0.1 eV of the edge, that vertical distance falls to about 0.01 eV.", "The remaining notes are on the crystal's structure and ground state.", "Its volume ends 6% smaller than in the measured structure from which it began. The calculation leaves out thermal and zero-point expansion."], "on_the_method": {"known_error": "We have no test on crystals of molecules or on bands as narrow as its electrons' and holes', whose masses depend strongly on the functional, and whose real carriers often hop as small polarons."}}, "run_times": {"this_property": ["r²SCAN+rVV10 single point with band energies, 6 runs (78 atoms, 18 k-points): from 11 s (bands at 1 k-point) to 69 s (bands at 320 k-points) on 16 vCPUs (AMD EPYC), summing to 4.3 min.", "BoltzTraP2, band interpolation and Boltzmann transport (78 atoms, 6 bands, 374 irreducible k-points): 3 s on 4 vCPUs (AMD EPYC).", "Together these used 69 vCPU-minutes."]}}